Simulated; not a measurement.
{"series": "Ions by the loss of X from B(NMe3)X3, in the gas", "what_changes": "the ligand X", "about": "These values are gathered from the members' own records, and the series may have further members that aren't given here. A pair of members is compared in the methods that have both. The methods disagree on it if two put it in opposite orders, each by more than any stated margin, and it's otherwise too close to tell if one is within that margin. Signs are counted likewise. A percentage is null where the mean size is within the margin. Agreement between methods doesn't show that they're right.", "quantities": [{"quantity": "the threshold at 0 K of dissociative attachment, with the electron on what is lost, in eV", "methods_and_checks": ["A threshold is the least energy that an electron has to bring for the parts at rest, with no barrier or resonance calculated, and a negative one means that the step gives out energy. Single points in PySCF, in a triple-zeta basis with diffuse functions (quadruple zeta for CCSD(T)), on ωB97X-D3(BJ) structures, with a shared spin–orbit shift and, unless the value is vertical, zero-point energy. A member may never have been made. Each ion has the lowest form that any start reached. Other isomers weren't searched for, and may lie lower. Thresholds of attachment aren't checked against measurements."], "members": [{"member": "e⁻ + BH3(NMe3) → BH2(NMe3) + H⁻ (X = H)", "ωB97M-V": 3.63, "PBE0-D3(BJ)": 3.57, "r²SCAN-D4": 3.43, "B2GP-PLYP-D3(BJ)": 3.76, "CCSD(T)": 3.61}, {"member": "e⁻ + BMe3(NMe3) → BMe2(NMe3) + CH3⁻ (X = Me)", "ωB97M-V": 4.09, "PBE0-D3(BJ)": 3.94, "r²SCAN-D4": 3.78, "B2GP-PLYP-D3(BJ)": 4.0, "CCSD(T)": 3.99}, {"member": "e⁻ + BCl3(NMe3) → BCl2(NMe3) + Cl⁻ (X = Cl)", "ωB97M-V": 1.49, "PBE0-D3(BJ)": 1.32, "r²SCAN-D4": 1.18, "B2GP-PLYP-D3(BJ)": 1.39, "CCSD(T)": 1.43}], "agreement": {"margin": 0.05, "all methods": {"on_each_member's_sign": {"agree": 3, "disagree": 0}, "on_each_pair's_order": {"agree": 3, "disagree": 0}}, "PBE0-D3(BJ) against ωB97M-V": {"on_each_member's_sign": {"agree": 3, "disagree": 0}, "on_each_pair's_order": {"agree": 3, "disagree": 0}, "mean_difference": -0.127, "mean_absolute_difference_as_percent_of_the_mean_size": 4.1, "mean_absolute_difference_in_changes_between_members_as_percent_of_their_mean_size": 4.2}, "r²SCAN-D4 against ωB97M-V": {"on_each_member's_sign": {"agree": 3, "disagree": 0}, "on_each_pair's_order": {"agree": 3, "disagree": 0}, "mean_difference": -0.273, "mean_absolute_difference_as_percent_of_the_mean_size": 8.9, "mean_absolute_difference_in_changes_between_members_as_percent_of_their_mean_size": 4.2}, "B2GP-PLYP-D3(BJ) against ωB97M-V": {"on_each_member's_sign": {"agree": 3, "disagree": 0}, "on_each_pair's_order": {"agree": 3, "disagree": 0}, "mean_difference": -0.02, "mean_absolute_difference_as_percent_of_the_mean_size": 3.5, "mean_absolute_difference_in_changes_between_members_as_percent_of_their_mean_size": 8.8}, "CCSD(T) against ωB97M-V": {"on_each_member's_sign": {"agree": 3, "disagree": 0}, "on_each_pair's_order": {"agree": 3, "disagree": 0}, "mean_difference": -0.06, "mean_absolute_difference_as_percent_of_the_mean_size": 2.0, "mean_absolute_difference_in_changes_between_members_as_percent_of_their_mean_size": 3.1}}}, {"quantity": "the threshold at 0 K of dissociative ionisation, in eV", "methods_and_checks": ["A threshold is the least energy that an electron has to bring for the parts at rest, with no barrier or resonance calculated, and a negative one means that the step gives out energy. Single points in PySCF, in a triple-zeta basis with diffuse functions (quadruple zeta for CCSD(T)), on ωB97X-D3(BJ) structures, with a shared spin–orbit shift and, unless the value is vertical, zero-point energy. A member may never have been made. Each ion has the lowest form that any start reached. Other isomers weren't searched for, and may lie lower. The check that follows covers only the members that are marked as within it. On 16 measured thresholds of dissociative ionisation (of halomethanes, three hydrides and three carbonyls), ωB97M-V is off by a mean of 0.25 eV (2.1%), which passes the limit of 3% that was set beforehand, as do its trends."], "members": [{"member": "e⁻ + BH3(NMe3) → BH2(NMe3)⁺ + H + 2 e⁻ (X = H)", "ωB97M-V": 9.44, "PBE0-D3(BJ)": 9.41, "r²SCAN-D4": 9.47, "B2GP-PLYP-D3(BJ)": 9.31, "CCSD(T)": 9.47}, {"member": "e⁻ + BMe3(NMe3) → BMe2(NMe3)⁺ + CH3 + 2 e⁻ (X = Me)", "ωB97M-V": 8.21, "PBE0-D3(BJ)": 8.13, "r²SCAN-D4": 8.0, "B2GP-PLYP-D3(BJ)": 8.08, "CCSD(T)": 8.27}, {"member": "e⁻ + BCl3(NMe3) → BCl2(NMe3)⁺ + Cl + 2 e⁻ (X = Cl)", "ωB97M-V": 10.1, "PBE0-D3(BJ)": 10.08, "r²SCAN-D4": 10.07, "B2GP-PLYP-D3(BJ)": 9.99, "CCSD(T)": 10.11}], "agreement": {"margin": 0.05, "all methods": {"on_each_member's_sign": {"agree": 3, "disagree": 0}, "on_each_pair's_order": {"agree": 3, "disagree": 0}}, "PBE0-D3(BJ) against ωB97M-V": {"on_each_member's_sign": {"agree": 3, "disagree": 0}, "on_each_pair's_order": {"agree": 3, "disagree": 0}, "mean_difference": -0.0433, "mean_absolute_difference_as_percent_of_the_mean_size": 0.5, "mean_absolute_difference_in_changes_between_members_as_percent_of_their_mean_size": 3.2}, "r²SCAN-D4 against ωB97M-V": {"on_each_member's_sign": {"agree": 3, "disagree": 0}, "on_each_pair's_order": {"agree": 3, "disagree": 0}, "mean_difference": -0.07, "mean_absolute_difference_as_percent_of_the_mean_size": 1.0, "mean_absolute_difference_in_changes_between_members_as_percent_of_their_mean_size": 12.7}, "B2GP-PLYP-D3(BJ) against ωB97M-V": {"on_each_member's_sign": {"agree": 3, "disagree": 0}, "on_each_pair's_order": {"agree": 3, "disagree": 0}, "mean_difference": -0.123, "mean_absolute_difference_as_percent_of_the_mean_size": 1.3, "mean_absolute_difference_in_changes_between_members_as_percent_of_their_mean_size": 1.1}, "CCSD(T) against ωB97M-V": {"on_each_member's_sign": {"agree": 3, "disagree": 0}, "on_each_pair's_order": {"agree": 3, "disagree": 0}, "mean_difference": 0.0333, "mean_absolute_difference_as_percent_of_the_mean_size": 0.4, "mean_absolute_difference_in_changes_between_members_as_percent_of_their_mean_size": 2.6}}}]}